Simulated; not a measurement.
{"formula": "BaHfTe3", "space_group": "Pnma", "property": "band gap", "method": {"name": "HSE06, without phonons or spin–orbit coupling, but for the values that name the coupling", "program": "dft", "known_error": "In our tests on 27 semiconductors to which it gave under 1 eV, HSE06 missed the measured gap by 0.2 eV on average."}, "notes": ["The change that spin–orbit coupling makes to the gap is from HSE06 made self-consistent with it.", "The gap with the coupling is the one to compare with measurement.", "In our tests on 16 gaps under 4 eV, HSE06 with the coupling was 0.2 eV narrower than measured on average, and it can be 1 eV narrower in an ionic crystal.", "The remaining notes are on the crystal's structure and ground state.", "The ground state's band edges weren't searched for again with spin–orbit coupling, so its gap with that may be too wide. The ground state's two gaps alone don't show whether spin–orbit coupling has inverted the bands."], "caution": "Some of these results are doubtful; see the notes after them.", "structure": {"cell": {"a": 9.7, "b": 4.279, "c": 16.023}, "sites": [["Ba", "4c", 0.0666, 0.25, 0.1743], ["Hf", "4c", 0.3377, 0.25, 0.9425], ["Te", "4c", 0.2129, 0.25, 0.7855], ["Te", "4c", 0.3356, 0.25, 0.5053], ["Te", "4c", 0.4726, 0.25, 0.1069]], "relaxed_in": "r²SCAN+rVV10", "starting_structure": "a calculated one from the Alexandria database"}, "values": {"band_gap_eV": 0.35, "gap_type": "direct", "valence_top_at": "Γ", "conduction_bottom_at": "Γ", "least_direct_gap_eV": 0.35, "band_gap_with_spin_orbit_eV": 0.19, "gap_type_with_spin_orbit": "indirect", "least_direct_gap_with_spin_orbit_eV": 0.23}, "ground_state": {"method": "r²SCAN+rVV10", "program": "dft", "energy_above_hull_meV_per_atom": 0, "band_gap_eV": 0.17, "band_gap_with_spin_orbit_eV": 0.1, "magnetic_order": "none"}, "notes_on_the_results": {"notes": ["In so narrow a gap the coupling may have inverted the bands, which this calculation doesn't check."]}, "run_times": {"this_property": ["HSE06 single point with band energies, 5 runs (20 atoms): from 53 s (18 k-points, bands at 5 k-points) to 66 s (24 k-points, bands at 4 k-points) on 32 vCPUs (AMD EPYC), summing to 4.9 min.", "HSE06 single point with band energies, 3 runs (20 atoms, 6 k-points): from 38 s (bands at 6 k-points) to 44 s (bands at 5 k-points) on 16 vCPUs (AMD EPYC), summing to 2.0 min.", "HSE06+SOC single point with band energies, 4 runs (20 atoms, 18 k-points): from 11 min (bands at 3 k-points) to 18 min (bands at 9 k-points) on 16 vCPUs (Intel Xeon), summing to 63 min.", "Together these used 20 vCPU-hours."]}}